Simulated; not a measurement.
{"formula": "Nb2RuAu", "space_group": "I4/mmm", "property": "relaxed structure and formation energy", "method": {"name": "r²SCAN", "program": "our DFT code", "known_error": "On alloys and other crystals with few anions or none in our tests, it missed measured formation enthalpies by 0.05 eV per atom and volumes by 1.5% on average. Its competing phases and elements may have used any of our builds. Put on one zero, their energies agreed within 0.13 meV per atom in nine of ten, but about one magnetic run in fifty ended in another state."}, "notes": ["A learned potential took the relaxation's first steps, and DFT finished it. No distortion of lower symmetry was looked for, except any that an order of spins or orbitals brings, so the crystal may be unstable against one.", "The values with spin–orbit coupling rest on a further run, with no atom moved. All the others leave it out. In our tests on six compounds, our DFT code and VASP differed by 0.01 eV per atom on average in the coupling's effect on the formation energy.", "The hull is built from a list of measured and predicted phases of these elements, in the same method. Most of those were relaxed by a learned potential and then loosely by DFT, which in a few left the potential's cell as it was.", "In our tests the cohesive energies of 22 transition metals missed by 0.4 eV per atom on average, and a compound carries its elements' errors in proportion.", "The states at the Fermi level are averaged over about 0.1 eV.", "The formation energy is relative to bcc Nb, hcp Ru and fcc Au.", "Our list of phases has no other structure of this formula, so none was compared."], "structure": {"cell": {"a": 4.037, "c": 8.017}, "sites": [["Nb", "4d", 0, 0.5, 0.25], ["Ru", "2a", 0, 0, 0], ["Au", "2b", 0, 0, 0.5]], "relaxed_in": "r²SCAN", "before_relaxation": {"source": "a calculated one from the Alexandria database", "space_group": "I4/mmm", "cell": {"a": 4.063, "c": 8.089}, "sites": [["Nb", "4d", 0, 0.5, 0.25], ["Ru", "2a", 0, 0, 0], ["Au", "2b", 0, 0, 0.5]]}}, "values": {"formation_energy_eV_per_atom": -0.199, "energy_above_hull_meV_per_atom": 48, "cohesive_energy_eV_per_atom": 5.84, "band_gap_eV": 0.0, "states_at_fermi_level_per_eV_per_atom": 0.76, "unenhanced_sommerfeld_coefficient_mJ_per_K2_per_mol_of_atoms": 1.78, "density_g_per_cm3": 12.3, "volume_Å3_per_atom": 16.33, "magnetic_order": "none", "formation_energy_with_spin_orbit_eV_per_atom": -0.227, "band_gap_with_spin_orbit_eV": 0.0, "states_at_fermi_level_with_spin_orbit_per_eV_per_atom": 0.75, "dimensions_of_bonding": 3, "is_polar": false, "nearest_neighbours_Å": {"Nb–Au": 2.84, "Nb–Ru": 2.84}, "neighbours": {"Nb": "4 Ru at 2.84 Å, 4 Au at 2.84 Å and 4 Nb at 2.85 Å [cuboctahedron]", "Ru": "8 Nb at 2.84 Å and 4 Au at 2.85 Å [cuboctahedron]", "Au": "8 Nb at 2.84 Å and 4 Ru at 2.85 Å [cuboctahedron]"}, "lowest_mixture_of_other_formulas": [{"formula": "NbRu", "space_group": "Immm", "share_of_atoms": 0.5, "formation_energy_eV_per_atom": -0.309, "structure_is_by_analogy": true}, {"formula": "Nb3Au2", "space_group": "I4/mmm", "share_of_atoms": 0.312, "formation_energy_eV_per_atom": -0.193, "structure_is_from": "the Materials Project"}, {"formula": "NbAu2", "space_group": "P6/mmm", "share_of_atoms": 0.188, "formation_energy_eV_per_atom": -0.168, "structure_is_from": "the Materials Project"}], "energy_above_that_mixture_meV_per_atom": 48}, "notes_on_the_results": {"notes": ["No lower state came from starting with parallel or opposed spins."]}, "run_times": {"relaxation_and_ground_state": ["The learned potential PET-MAD, first guess at the structure, which DFT may not use (4 atoms): 13 s on 4 vCPUs (AMD EPYC).", "Our DFT code, r²SCAN single point, 10 runs: from 6 s (4 atoms, 128 k-points, spin-polarised) to 21 s (8 atoms, 216 k-points, spin-polarised, light settings) on 4 vCPUs, summing to 1.8 min.", "Our DFT code, r²SCAN relaxation (4 atoms, 600 k-points, 5 steps): 11 s on 4 vCPUs (AMD EPYC).", "Our DFT code, r²SCAN relaxation (4 atoms, 3,456 k-points, 5 steps): 10 s on 16 vCPUs (AMD EPYC).", "Our DFT code, r²SCAN single point with band energies (4 atoms, 800 k-points, bands at 278 k-points): 14 s on 4 vCPUs (AMD EPYC).", "Our DFT code, r²SCAN single point with density of states (4 atoms, 2,000 k-points): 15 s on 4 vCPUs (AMD EPYC).", "Our DFT code, r²SCAN+SOC single point with density of states (4 atoms, 2,000 k-points): 13 s on 16 vCPUs (AMD EPYC).", "Together these used 17 vCPU-minutes."]}}